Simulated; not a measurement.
{"formula": "Zr(PO4)F", "space_group": "C2/c", "property": "point defect", "of": {"defect": "Ta on Zr's site"}, "method": {"name": "r²SCAN supercell at one k-point, searched from several starting structures in PBEsol, relaxed in VASP, given its energies by single points in our DFT code, corrected for its size, and set against HSE06's band edges", "program": "VASP 6.6.1 for the supercells' structures, with our DFT code for their energies, our DFT code for the band edges and the permittivity, and pydefect 0.10.1 for the correction", "known_error": "Twenty donors' levels were 0.15 eV from measured ones on average, but the seven deeper than 0.1 eV were 0.4 off and the worst 1.4; formation energies were 0.5 eV off for Schottky and Frenkel pairs, nearly all in halides, and a like calculation of neutral oxygen vacancies was 0.8 eV off. All those tests but the oxygen vacancies' had VASP's energies for the supercells, and not our DFT code's. The cells weren't relaxed again in our DFT code, which would usually change the energies only slightly. A capture's relaxation and emission peak are more sensitive to that."}, "notes": ["Charges from +1 to −1 were calculated, in a supercell of 70 atoms whose images lie 10.7 Å apart. There, at one mean-value k-point, away from Γ, VASP relaxed eleven defect structures with PBEsol, and then, with r²SCAN, the best at each charge that the defect held. A relaxation stops, often at its first step in the second functional, once it is predicted to gain under 4 meV more in the first or 8 meV in the second, and that gain is counted. One that runs out of steps may have up to 50 meV left. The size correction (after Kumagai and Oba) uses a static permittivity of 7.9 to 10.6 by axis.", "Where Ta has a partly filled d or f shell, its levels are less sure, since r²SCAN misplaces such a shell.", "Spin–orbit coupling is left out, though it is strong in the 5d shell of Ta, so any level or spin that involves that shell is less sure.", "The remaining notes are on the crystal's structure and ground state.", "The gap in r²SCAN is typically 20 to 30% too narrow, by our tests."], "caution": "Some of these results are doubtful; see the notes after them.", "values": {"host_band_gap_eV": 6.13, "stable_charges": [1, 0, -1], "transition_levels": [{"charges": "+1/0", "above_valence_band_eV": 4.63, "below_conduction_band_eV": 1.51}, {"charges": "0/-1", "above_valence_band_eV": 5.71, "below_conduction_band_eV": 0.43}], "formation_energy_with_fermi_level_at_valence_band_top_eV": {"+1": -2.95, "0": 1.68, "-1": 7.38}, "formation_energy_with_fermi_level_in_mid_gap_eV": 0.12, "growth_for_these_energies": {"favours_the_defect": "most", "chemical_potentials_from_elements_at_0_K_eV": {"Ta": -2.8, "Zr": -4.75}, "in_equilibrium_with": ["the phases into which the crystal would decompose, in its place", "elemental P", "solid ZrP₂O₇ (structure by analogy)", "solid Zr₂O(PO₄)₂ from the Materials Project", "solid ZrTa(PO₄)₃ (structure by analogy)"]}, "unpaired_electrons": {"+1": 0, "0": 1, "-1": 2}, "capture_of_a_carrier": {"charge_before": 0, "captures": "hole", "zero_phonon_line_eV": 4.63, "relaxation_energy_eV": 1.21, "mean_phonon_energy_meV": 104, "huang_rhys_factor": 11.6, "classical_barrier_to_nonradiative_capture_eV": 2.41, "emission_peak_if_radiative_eV": 3.42, "emission_width_at_300_K_eV": 0.85}}, "structure": {"cell": {"a": 7.717, "b": 7.373, "c": 7.715, "beta": 117.81}, "sites": [["Zr", "4c", 0.25, 0.25, 0], ["P", "4e", 0, 0.1303, 0.25], ["O", "8f", 0.0978, 0.2494, 0.1585], ["O", "8f", 0.1553, 0.0084, 0.408], ["F", "4e", 0, 0.6632, 0.25]], "relaxed_in": "r²SCAN", "starting_structure": "a guess, made by putting other elements into another crystal's structure, and relaxing or resizing it with learned potentials"}, "ground_state": {"method": "r²SCAN", "program": "our DFT code", "energy_above_hull_meV_per_atom": 7, "magnetic_order": "none"}, "notes_on_the_results": {"notes": ["Aligned by the mean electrostatic potential, HSE06's valence-band top lies 0.80 eV below r²SCAN's, and its conduction-band bottom 0.42 eV above r²SCAN's, whose gap is 4.91 eV with the supercell's settings. Unless it is said below, a deep level stays put while those edges move, so its depth changes by that edge's shift.", "The formation energies and levels are from single points in our DFT code with r²SCAN, at the same k-point, on the structures that VASP relaxed: the perfect cell's and the defect's at charges of +1, 0 and −1. The elements' energies are our DFT code's too, as the chemical potentials are. The structures, the spins, the orbitals that decide which states count and the relaxation that follows a capture are VASP's. So are r²SCAN's own gap and band edges above, and the energy by which the perfect crystal traps a carrier, which therefore compares only roughly with the energies here.", "At a charge of +1, it has 4 O at 1.93 to 1.96 Å and 2 F at 1.99 Å, where Zr had 4 O at 2.05 Å and 2 F at 2.09 Å. At a charge of 0, with one unpaired electron and 86% of the atoms' spin on one Ta, it has 4 O at 1.96 to 2.05 Å and 2 F at 2.08 Å, where Zr had 4 O at 2.05 Å and 2 F at 2.09 Å. At a charge of −1, with two unpaired electrons and 82% of the atoms' spin on one Ta, it has 4 O at 2.06 Å and 2 F at 2.12 Å, where Zr had 4 O at 2.05 Å and 2 F at 2.09 Å.", "These energies put the crystal 7 meV per atom above its competing phases of other formulas, which is within the functional's error, so it is taken as level with them, which narrows the chemical potentials' range or fixes them.", "At a charge of 0 the defect can capture a hole from the valence-band top, which frees 4.63 eV. The atoms then move, by 1.6 amu^½ Å in mass-weighted distance, and give 1.21 eV to phonons, so the emission peaks at 3.42 eV. Of that relaxation, 0.51 eV is the correction for the cell's size, mostly for the ions' polarisation beyond it. The motion and its forces are only those within the cell. By the forces that set off that motion, the phonons' mean energy is 104 meV, and so the Huang–Rhys factor is 12. That makes the band 0.84 eV wide at half its height in the cold, and 0.85 eV at 300 K. The two states' parabolas cross 2.4 eV up, which is the classical barrier to capture without light. Any error in HSE06's gap passes into these energies. Stiff modes rule the phonons' mean energy, so the Huang–Rhys factor is a lower bound. This isn't the light of a transition within Ta's own d or f shells, which wasn't calculated. The hole is taken from its band's edge, though by this method it first traps itself in this crystal, by 0.98 eV, which would lower the zero-phonon line by as much. In our tests in GaN, this method's emission peaks were 0.15 to 0.9 eV too low.", "F₂ and O₂ are taken as no richer than at 1000 K and 1 bar, and all else is at 0 K. With the Fermi level less than 2.95 eV above the valence-band top its energy is below zero, so it would form until it had pushed the Fermi level back.", "By this method, the last electron at a charge of −1 is bound hardly more deeply, if at all, than one that traps itself in the perfect crystal, which gains 0.76 eV with its self-interaction avoided. So it may belong or pass to the host, and that charge may not be stable. Each charge's spin was chosen at a k-point that splits degenerate levels, and in PBEsol unless another came close there, so a higher one may be the true one. Only the nearest neighbours are listed, so longer bonds may be left out. HSE06 often makes so wide a gap too narrow, by a few tenths of an eV or, in the widest, by over 2 eV, so levels may lie further from one edge or both than is given, and one just inside the true gap may be missed. The edges' error also passes into the formation energies of charged states, and of those with a shallow or localised carrier."]}, "run_times": {"this_property": ["Our DFT code, r²SCAN single point (14 atoms, 45 k-points): 8 s on 4 vCPUs (Intel Xeon).", "Our DFT code, HSE06 single point with band energies (14 atoms, 45 k-points, bands at 5 k-points): 53 s on 16 vCPUs (Intel Xeon).", "Our DFT code, r²SCAN single point with band energies (14 atoms, 96 k-points, bands at 4 k-points): 11 s on 4 vCPUs (Intel Xeon).", "Our DFT code, r²SCAN DFPT Γ-point phonons, permittivity and Born charges with their ground state (14 atoms, 45 k-points, further k-points of its own for the field's response): 35 s on 16 vCPUs (Intel Xeon).", "pydefect, finite-size charge corrections, 13 runs: 2 to 3 s each on 4 vCPUs, summing to 29 s.", "Our DFT code, r²SCAN single point, 4 runs (70 atoms, 1 k-point): from 17 s (charged cell) to 45 s (spin-polarised) on 4 vCPUs (Intel Xeon), summing to 2.4 min.", "Its runs, timed or not, include those on the perfect crystal, and any on an element, but not those behind its hull of competing phases."]}}